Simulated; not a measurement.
{"formula": "RbKZnH4", "space_group": "Cmcm", "property": "relaxed structure and formation energy", "method": {"name": "r²SCAN", "program": "dft", "known_error": "On compounds other than oxides and halides in our tests, it missed measured formation enthalpies by 0.06 eV per atom and volumes by 1.6% on average. Its competing phases and elements may have used any of our builds. Put on one zero, their energies agreed within 0.13 meV per atom in nine of ten, but about one magnetic run in fifty ended in another state."}, "notes": ["A learned potential took the relaxation's first steps, and DFT finished it. No distortion of lower symmetry was looked for, except any that an order of spins or orbitals brings, so the crystal may be unstable against one.", "The hull is built from a list of measured and predicted phases of these elements, in the same method. Most of those were relaxed by a learned potential and then loosely by DFT, which in a few left the potential's cell as it was.", "The formation energy leaves out zero-point energy, which matters with so much hydrogen.", "A label such as H1 counts that element's sites, in the structure's order.", "The formation energy is relative to bcc Rb, bcc K, hcp Zn and H₂ molecules.", "Our list of phases has no other structure of this formula, so none was compared.", "The gap in r²SCAN is typically 20 to 30% too narrow, by our tests."], "structure": {"cell": {"a": 5.899, "b": 10.38, "c": 8.348}, "sites": [["Rb", "4c", 0, 0.3104, 0.25], ["K", "4a", 0, 0, 0], ["Zn", "4c", 0, 0.6524, 0.25], ["H", "8f", 0, 0.2542, 0.5918], ["H", "8g", 0.2279, 0.5601, 0.25]], "relaxed_in": "r²SCAN", "before_relaxation": {"source": "a calculated one from the Alexandria database", "space_group": "Cmcm", "cell": {"a": 5.931, "b": 10.414, "c": 8.318}, "sites": [["Rb", "4c", 0, 0.312, 0.25], ["K", "4a", 0, 0, 0], ["Zn", "4c", 0, 0.6534, 0.25], ["H", "8f", 0, 0.2526, 0.5894], ["H", "8g", 0.2292, 0.5601, 0.25]]}}, "values": {"formation_energy_eV_per_atom": -0.298, "energy_above_hull_meV_per_atom": 28, "cohesive_energy_eV_per_atom": 2.07, "band_gap_eV": 3.68, "gap_is_direct": false, "least_direct_gap_eV": 3.87, "density_g_per_cm3": 2.52, "volume_Å3_per_atom": 18.26, "magnetic_order": "none", "dimensions_of_bonding": 3, "is_polar": false, "nearest_neighbours_Å": {"Zn–H": 1.64, "K–H": 2.71, "Rb–H": 2.91}, "neighbours": {"Rb": "10 H at 2.91 to 3.30 Å", "K": "6 H (4 at 2.71 and 2 at 2.75 Å) [KH₆ octahedron, angles 73 to 107°]", "Zn": "4 H (2 at 1.64 and 2 at 1.65 Å) [ZnH₄ tetrahedron]", "H1": "1 Zn at 1.64 Å, 1 K at 2.75 Å and 3 Rb (1 at 2.91 and 2 at 3.30 Å)", "H2": "1 Zn at 1.65 Å, 2 K at 2.71 Å and 2 Rb at 2.92 and 3.05 Å"}, "shortest_distances_of_other_pairs_Å": {"Rb–Zn": 3.37, "Rb–K": 3.84, "K–Zn": 3.94}, "lowest_mixture_of_other_formulas": [{"formula": "K2ZnH4", "space_group": "Pnma", "share_of_atoms": 0.5, "formation_energy_eV_per_atom": -0.327, "structure_is_from": "the Materials Project"}, {"formula": "Rb2ZnH4", "space_group": "Pnma", "share_of_atoms": 0.5, "formation_energy_eV_per_atom": -0.325, "structure_is_from": "the Materials Project"}], "energy_above_that_mixture_meV_per_atom": 28}, "notes_on_the_results": {"notes": ["No moments survive from a start with parallel spins.", "The band gap is indirect, from Γ to the zone-boundary point k = (0, 1, 0). The least direct gap lies at the zone-boundary point k = (0, 1, 0). Here k is in the reciprocal axes of the conventional cell."]}, "run_times": {"relaxation_and_ground_state": ["The learned potential PET-MAD, first guess at the structure, which DFT may not use (14 atoms): 10 s on 4 vCPUs (Intel Xeon).", "r²SCAN single point, 2 runs (14 atoms): 14 s (48 k-points, spin-polarised) and 15 s (160 k-points) on 4 vCPUs (Intel Xeon).", "r²SCAN relaxation (14 atoms, 48 k-points, 5 steps): 19 s on 4 vCPUs (Intel Xeon).", "r²SCAN single point with band energies (14 atoms, 48 k-points, bands at 82 k-points): 6 s on 16 vCPUs (Intel Xeon).", "r²SCAN single point with band energies, 2 runs (14 atoms, 48 k-points): 16 s (bands at 10 k-points) and 21 s (bands at 28 k-points) on 4 vCPUs (Intel Xeon).", "Together these used 7.9 vCPU-minutes."]}}